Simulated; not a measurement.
{"formula": "GaTe", "space_group": "R-3m", "property": "effective masses", "method": {"name": "r²SCAN+rVV10 without spin–orbit coupling or phonons, as the bare bands' conductivity masses, averaged over each edge's carriers at 300 K", "program": "The DFT code and BoltzTraP2 26.3.1"}, "notes": ["A carrier's mass is the harmonic mean over directions.", "The distance to the next band is the least at one k-point, among the states within 0.1 eV of the edge.", "Spin–orbit coupling on its heavy atoms can change the masses markedly.", "Coordinates of k are in the reciprocal axes of the conventional cell."], "caution": "Some of these results are doubtful; see the notes after them.", "values": {"electron_mass_mₑ": 0.25, "electron_masses_by_direction_mₑ": {"in the ab plane": 0.24, "along c": 0.26}, "electron_density_of_states_mass_mₑ": 0.56, "effective_density_of_conduction_states_at_300_K_per_cm3": 1.1e+19, "conduction_bottom_at": "zone-boundary point k = (0.5, 0, 0.5)", "distance_to_the_next_conduction_band_eV": 1.32, "hole_mass_mₑ": 0.26, "hole_masses_by_direction_mₑ": {"in the ab plane": 0.8, "along c": 0.11}, "hole_density_of_states_mass_mₑ": 0.4, "effective_density_of_valence_states_at_300_K_per_cm3": 6.3e+18, "valence_top_at": "zone-boundary point k = (0, 0, 1.5)", "distance_to_the_next_valence_band_eV": 1.12}, "measured": ["Measured on GaTe (monoclinic, C2/m): hole mass 1.34 m_e.", "Measured on GaTe (C2/m): hole mass 0.6 m_e (single crystal, density-of-states mass from a fit to Hall data)."], "structure": {"cell": {"a": 4.083, "c": 25.264}, "sites": [["Ga", "6c", 0, 0, 0.0478], ["Te", "6c", 0, 0, 0.2361]], "relaxed_in": "r²SCAN+rVV10", "starting_structure": "a guess, made by putting other elements into another crystal's structure, and relaxing or resizing it with learned potentials"}, "ground_state": {"method": "r²SCAN+rVV10", "program": "dft", "energy_above_hull_meV_per_atom": 6, "magnetic_order": "none"}, "notes_on_the_results": {"notes": ["The gap of these bands, 0.40 eV, is well under HSE06's with spin–orbit coupling, 0.69, so a light band's mass is probably too light.", "The remaining notes are on the crystal's structure and ground state.", "The crystal lies 6 meV per atom above another structure of this formula, a measured one (COD 2107252) in space group C2/m.", "In r²SCAN+rVV10, a gap as narrow as this crystal's is often half the real one, or less."], "on_the_method": {"known_error": "These bands' gap is far from HSE06's, which our tests don't cover, and a light band's mass can then be off by a factor of two or more."}}, "run_times": {"this_property": ["r²SCAN+rVV10 single point with band energies, 4 runs (4 atoms, 242 k-points): from 7 s (bands at 50 k-points) to 25 s (bands at 204 k-points) on 4 vCPUs (AMD EPYC), summing to 53 s.", "r²SCAN+rVV10 single point with band energies, 2 runs (4 atoms, 242 k-points, bands at 320 k-points): 8 s each on 16 vCPUs.", "BoltzTraP2, band interpolation and Boltzmann transport (4 atoms, 2 bands, 618 irreducible k-points): 23 s on 4 vCPUs (Intel Xeon).", "Together these used 9.3 vCPU-minutes."]}}